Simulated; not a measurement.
{"formula": "Co2MnV3(PO4)6", "space_group": "P1", "property": "effective masses", "method": {"name": "r²SCAN+U without spin–orbit coupling or phonons, as the bare bands' conductivity masses, averaged over each edge's carriers at 300 K", "program": "The DFT code and BoltzTraP2 26.3.1"}, "notes": ["A carrier's mass is the harmonic mean over directions.", "The distance to the next band is the least at one k-point, among the states within 0.1 eV of the edge.", "A density-of-states mass is that of one band with both spins which would hold as many carriers.", "The moments are held in their order, which a real crystal may have lost at 300 K. Another order, even of nearly the same energy, can halve or double a heavy mass.", "Values are capped at 50 mₑ. A heavier mass is only rough, and the interpolation's noise can make it far too light.", "These masses can depend strongly on the U, and with the same U two codes differed by a quarter in one of our tests. Real carriers in such a crystal may hop as small polarons, which are left out.", "Coordinates of k are in the reciprocal axes of the conventional cell.", "The remaining notes are on the crystal's structure and ground state.", "In our tests on oxides, the gap in r²SCAN with a U missed measured ones by 0.5 eV on average, and was about as often too wide as too narrow.", "r²SCAN+U can choose the wrong magnetic order, or give one to a crystal that really has none.", "With a U, an order of the d orbitals can distort a crystal far more than it really does."], "caution": "Some of these results are doubtful; see the notes after them.", "values": {"electron_mass_mₑ": 16, "electron_masses_by_direction_mₑ": {"at 9° from c": 8.2, "at 14° from the normal to the bc plane": 23, "at 23° from [1−10]": 43}, "electron_density_of_states_mass_mₑ": 8.5, "effective_density_of_conduction_states_at_300_K_per_cm3": 6.3e+20, "conduction_bottom_at": "near k = (−0.6, 0.39, 0.07)", "distance_to_the_next_conduction_band_of_its_spin_eV": 0.01, "distance_to_the_conduction_bottom_of_the_other_spin_eV": 0.95, "hole_mass_mₑ": 17, "hole_masses_by_direction_mₑ": {"at 15° from [1−1−1]": 7.4, "at 16° from [111]": 29, "at 16° from [11−1]": "over 50"}, "hole_density_of_states_mass_mₑ": 7.7, "effective_density_of_valence_states_at_300_K_per_cm3": 5.4e+20, "valence_top_at": "zone-boundary point k = (0.5, −0.5, 0)", "distance_to_the_next_valence_band_of_its_spin_eV": 0.1, "distance_to_the_valence_top_of_the_other_spin_eV": 1.66}, "structure": {"cell": {"a": 8.311, "b": 8.4, "c": 8.49, "alpha": 119.35, "beta": 90.56, "gamma": 118.74}, "sites": [["Co", "1a", 0, 0, 0], ["Co", "1a", 0.4968, 0.9961, 0.5009], ["Mn", "1a", 0.136, 0.7107, 0.8572], ["V", "1a", 0.3552, 0.2866, 0.6453], ["V", "1a", 0.6421, 0.7105, 0.3591], ["V", "1a", 0.8567, 0.2788, 0.1417], ["P", "1a", 0.0462, 0.7899, 0.543], ["P", "1a", 0.2501, 0.5009, 0.0433], ["P", "1a", 0.4556, 0.2122, 0.2556], ["P", "1a", 0.5387, 0.7904, 0.7523], ["P", "1a", 0.7503, 0.5003, 0.9594], ["P", "1a", 0.9506, 0.2007, 0.4555], ["O", "1a", 0.0108, 0.576, 0.3842], ["O", "1a", 0.0541, 0.8206, 0.7394], ["O", "1a", 0.0888, 0.3149, 0.0538], ["O", "1a", 0.1163, 0.1794, 0.5051], ["O", "1a", 0.1884, 0.6272, 0.0096], ["O", "1a", 0.2465, 0.977, 0.5683], ["O", "1a", 0.2591, 0.0559, 0.1027], ["O", "1a", 0.3193, 0.3871, 0.8845], ["O", "1a", 0.3814, 0.8207, 0.8174], ["O", "1a", 0.4113, 0.6744, 0.2403], ["O", "1a", 0.4418, 0.1765, 0.4195], ["O", "1a", 0.4912, 0.5611, 0.6817], ["O", "1a", 0.5112, 0.4472, 0.3313], ["O", "1a", 0.5556, 0.8244, 0.587], ["O", "1a", 0.5857, 0.3271, 0.7636], ["O", "1a", 0.6126, 0.1827, 0.1878], ["O", "1a", 0.6831, 0.6138, 0.1207], ["O", "1a", 0.7373, 0.957, 0.909], ["O", "1a", 0.752, 0.0129, 0.4316], ["O", "1a", 0.8116, 0.3726, 0.989], ["O", "1a", 0.8868, 0.8221, 0.5044], ["O", "1a", 0.9108, 0.6857, 0.9468], ["O", "1a", 0.9452, 0.1659, 0.2593], ["O", "1a", 0.9783, 0.4112, 0.6077]], "relaxed_in": "r²SCAN+U (U = 2.3 eV on Co, 1.7 eV on Mn and 1 eV on V)", "starting_structure": "a calculated one from the Materials Project"}, "ground_state": {"method": "r²SCAN+U", "program": "dft", "energy_above_hull_meV_per_atom": 28, "magnetic_order": "ferromagnetic", "kind_of_order_is_decided_in_this_method": false}, "notes_on_the_results": {"notes": ["The valence band comes within 0.02 eV of its top at a point near k = (−0.6, 0.39, 0.07) too.", "Holes, whose edge lies at the zone-boundary point k = (0.5, −0.5, 0): 7.43 mₑ at 15° from [1−1−1], 29.3 at 16° from [111] and 95 at 16° from [11−1], with a harmonic mean of 16.7. Their band comes within 0.02 eV of that edge at a point near k = (−0.6, 0.39, 0.07), where the gap counts as direct. Their density-of-states mass, that of one band with both spins which would hold as many carriers as all their valleys do, is 7.71 mₑ. At the edge's own wavevector, the next band of its spin lies 0.24 eV lower. Among the states within 0.1 eV of the edge, that vertical distance falls to about 0.10 eV. The other spin's edge lies about 1.66 eV lower.", "HSE06 puts the conduction bottom at zone-boundary point k = (0, 0.5, 0), so the electrons' masses may differ from these.", "The gap of these bands, 0.37 eV, is well under HSE06's, 1.61, but HSE06 can overstate the gaps of such compounds, so either may be the nearer.", "The real crystal may be a metal, without these band edges.", "The remaining notes are on the crystal's structure and ground state.", "The crystal's relaxation began in space group R3 with 36 atoms in the primitive cell, and didn't keep that symmetry.", "The magnetic order is undecided, since the lowest states are too close to rank with confidence.", "The gap depends on the order: in r²SCAN+U and on the same k-points, another state, with opposed spins and no net moment, has a gap that is 0.09 eV wider."], "on_the_method": {"known_error": "We have no test on magnets or on bands as narrow as its electrons' and holes', whose masses depend strongly on the functional and the U, and whose real carriers often hop as small polarons."}}, "run_times": {"this_property": ["r²SCAN+U single point with band energies, 5 runs (36 atoms, 144 k-points, spin-polarised): from 2.5 min (bands at 1 k-point) to 6.6 min (bands at 320 k-points) on 16 vCPUs (AMD EPYC), summing to 22 min.", "BoltzTraP2, band interpolation and Boltzmann transport (36 atoms, 7 bands, 332 irreducible k-points): 3 s on 4 vCPUs (AMD EPYC).", "Together these used 5.9 vCPU-hours."]}}